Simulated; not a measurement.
{"formula": "Hg4Te3S", "space_group": "R3m", "property": "orbital make-up of the electronic states", "method": {"name": "r²SCAN+rVV10, with Löwdin's projections of the states", "program": "our DFT code", "known_error": "In our tests on 61 crystals, our DFT code and VASP agreed within 0.05 eV on a centre and 1 point on a share nine times in ten, but another choice of orbitals often changes a share by 10 to 60% of itself, and typically moves a centre by 0.1 eV, or by 0.3 for an early metal's d and 0.7 for a metal's p."}, "notes": ["Our DFT code projects the states on free atoms' orbitals, made orthogonal by Löwdin's method, and our own script averages over energy, so counts and shares are approximate.", "A shell's centre is the mean energy of the middle 80% of its filled states, over all its element's atoms, and its marks are the means around their 10% and 90% points. Its count includes its share of the bonds, so a formally empty shell has one too.", "Energies are from the Fermi level, and states are counted down to −17 eV. A shell may have gaps between its marks, so its centre is a mean and needn't be a level. Weight in a distant band can pull a mark far out, and the centre too.", "Densities of states are of both spins, and are converged to about 5%, except beside narrow peaks and in dips. Those at the Fermi level are averaged over about 0.1 eV, so beside a steep edge they take in its tail.", "The rest of the states lies in shells that aren't named, such as most elements' outer s, or in no orbital, as between the atoms. Most metals' empty p shells aren't projected on, so their neighbours' counts and shares take in part of that weight.", "These states are calculated without spin–orbit coupling, which would split Hg 5d and Te 5p."], "caution": "The crystal's structure or ground state is in some doubt; see the notes after the results.", "structure": {"cell": {"a": 4.507, "c": 44.152}, "sites": [["Hg", "3a", 0, 0, 0], ["Hg", "3a", 0, 0, 0.2458], ["Hg", "3a", 0, 0, 0.492], ["Hg", "3a", 0, 0, 0.7386], ["Te", "3a", 0, 0, 0.1824], ["Te", "3a", 0, 0, 0.4287], ["Te", "3a", 0, 0, 0.9359], ["S", "3a", 0, 0, 0.6809]], "relaxed_in": "r²SCAN+rVV10", "starting_structure": "a calculated one from the Alexandria database"}, "values": {"filled_shells": {"Hg 5d": {"electrons_per_atom": 10.0, "centre_eV": -7.12, "lower_mark_eV": -7.5, "upper_mark_eV": -6.1}, "Te 5s": {"electrons_per_atom": 1.9, "centre_eV": -11.43, "lower_mark_eV": -12.0, "upper_mark_eV": -6.8}, "Te 5p": {"electrons_per_atom": 4.8, "centre_eV": -2.58, "lower_mark_eV": -6.4, "upper_mark_eV": -0.9}, "S 3p": {"electrons_per_atom": 5.0, "centre_eV": -3.1, "lower_mark_eV": -6.7, "upper_mark_eV": -1.4}}, "states_at_the_fermi_level_per_eV_per_atom": 0.029, "mean_states_per_eV_per_atom_in_ranges_from_the_fermi_level": {"−1.5 to 0 eV": 0.45, "−0.3 to 0 eV": 0.075, "0 to 0.3 eV": 0.022, "0 to 1.5 eV": 0.11}, "shares_at_the_fermi_level_percent": {"Te 5p": 81, "Hg 5d": 9, "S 3p": 3, "the rest": 6}, "states_at_the_fermi_level_per_eV_per_atom_of_its_element": {"Hg 5d": 0.005, "Te 5s": 0.0, "Te 5p": 0.064, "S 3p": 0.008}}, "ground_state": {"method": "r²SCAN+rVV10", "program": "our DFT code", "energy_above_hull_meV_per_atom": 41, "magnetic_order": "none"}, "notes_on_the_results": {"notes": ["Within 1.5 eV of the Fermi level the density of states, per eV and atom and averaged over about 0.1 eV, is highest (0.88) at the lower end of that range. Within 1.5 eV of the Fermi level it is lowest (0.020) at +0.10 eV.", "The remaining notes are on the crystal's structure and ground state.", "The ground state's bands, in r²SCAN+rVV10, touch or overlap only slightly, and that functional can close a real gap."]}, "run_times": {"this_property": ["Our DFT code, r²SCAN+rVV10 single point with density of states (8 atoms, 9×9×9 k-mesh, 17×17×17 k-mesh for the density of states): 81 s on 16 vCPUs (AMD EPYC)."]}}